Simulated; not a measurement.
{"formula": "Ti2Co3Si2", "space_group": "R3m", "property": "magnetocrystalline anisotropy and orbital moments", "method": {"name": "r²SCAN with spin–orbit coupling, in the projected form, by second variation, summed by tetrahedra", "program": "dft", "known_error": "On 20 ferromagnetic metals in our tests, given their measured structures and orders, it had the measured easy direction for 16 and the anisotropy constant within a factor of two for 10, but another order can reverse its sign. r²SCAN has no unique form for spins that can tilt. On 60 random magnets with small cells, in the DFT code but with smearing, older PAW data and coarser k-meshes, the spin–orbit part in its multicollinear form, which we trust less, differed from the projected form's by a median of 21%, and had the other sign for 6. In the projected form, second variation came within 10% of self-consistent runs for 56 of the 58 of those that had both."}, "notes": ["The anisotropy is for 0 K, and includes the dipolar energy. We haven't tested the orbital moments against measurements.", "An element's sites are numbered as they come in the structure.", "The remaining notes are on the crystal's structure and ground state.", "r²SCAN puts the magnetic metals Cr, Fe and Co too low in energy beside many of their compounds, so one that has been made can seem unstable, most of all where that element is among its competing phases.", "r²SCAN can give a metal moments that are too large, or that the real one lacks, and can choose the wrong order."], "caution": "Some of these results are doubtful; see the notes after them.", "structure": {"cell": {"a": 3.96, "c": 19.391}, "sites": [["Ti", "3a", 0, 0, 0], ["Ti", "3a", 0, 0, 0.488], ["Co", "3a", 0, 0, 0.1216], ["Co", "3a", 0, 0, 0.6166], ["Co", "3a", 0, 0, 0.8717], ["Si", "3a", 0, 0, 0.2473], ["Si", "3a", 0, 0, 0.7425]], "relaxed_in": "r²SCAN", "starting_structure": "a guess, made by putting other elements into another crystal's structure, and relaxing or resizing it with learned potentials"}, "values": {"anisotropy_constant_MJ_per_m3": 0.068, "anisotropy_energy_meV_per_magnetic_atom": 0.037, "easy_axis": "c", "direction_is_clear_of_the_k_point_error": false, "spin_magnetisation_T": 0.13, "orbital_moments_μB": {"spins along c": {"Ti1": 0.004, "Ti2": -0.006, "Co1": 0.002, "Co2": -0.004, "Co3": 0.015}, "spins along a": {"Ti1": -0.004, "Ti2": 0.002, "Co1": 0.008, "Co2": -0.004, "Co3": 0.023}}}, "ground_state": {"method": "r²SCAN", "program": "dft", "energy_above_hull_meV_per_atom": 48, "magnetic_order": "ferromagnetic", "kind_of_order_is_decided_in_this_method": false}, "notes_on_the_results": {"notes": ["Spin–orbit coupling is added to the collinear state by second variation. In r²SCAN the spin moments within atomic spheres are Ti1 −0.13, Ti2 −0.10, Co1 0.43, Co2 0.11, Co3 0.94 μB. The magnetic atoms are taken to be those of Co3.", "The easy axis comes out as c. Spins at right angles to it, along a, cost 0.0375 meV per magnetic atom more, so K = 0.068 MJ/m³, to within about 0.046 from the k-points and how they are summed. K is too near its error, so which direction is easier isn't settled.", "In meV per magnetic atom, the energy along a less that along c is made of +0.076 from spin–orbit coupling in second variation with smearing, −0.035 from removing the smearing and −0.004 from the dipolar fields between the atoms (without a sample's shape). Half the change in each element's spin–orbit energy is Ti −0.017, Co +0.089, Si +0.003. That splits what two elements cause together equally between them, and would add up to the first part if second order were exact.", "Orbital moments are means over a site's atoms, projected on orthogonalised (Löwdin) atomic orbitals, in second variation, and positive where parallel to the atom's spin.", "The anisotropy field 2|K|/M would be 1.29 T and the hardness 2.21, but no field, magnetic hardness or energy product is given as a value, since K's sign isn't settled.", "The dipolar part is summed over the spin density of the run without spin–orbit coupling. It leaves out each atom's field on itself, taking an atom to be all the points that lie nearest to it.", "In its projected form, r²SCAN sees the spin density only along the direction that is being tested, so a tilt of the spins away from that direction has no exchange field.", "The finest k-mesh has 4,000 points. The directions' energies are summed on it by tetrahedra, which have no smearing but converge more slowly with the k-mesh. The density, the spin and orbital moments and the elements' shares have a Gaussian smearing of 0.1 eV. The PAW data and the cutoff, of 561 eV, are the defaults of the DFT code.", "The remaining notes are on the crystal's structure and ground state.", "The magnetic order is undecided, since the lowest states are too close to rank with confidence."]}, "run_times": {"this_property": ["r²SCAN single point (7 atoms, 500 k-points, spin-polarised): 25 s on 4 vCPUs (Intel Xeon).", "NumPy and SciPy, dipolar sum over the spin density: 4 s on 4 vCPUs (Intel Xeon).", "r²SCAN single point with force-theorem magnetic anisotropy, continued from the converged state (7 atoms, 500 k-points, 4,000-point k-mesh for the non-self-consistent bands, spin-polarised): 2.3 min on 4 vCPUs (Intel Xeon).", "Together these used 11 vCPU-minutes."]}}